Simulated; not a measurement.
{"formula": "Ti2VO4", "space_group": "Fdd2", "property": "electronic permittivity and Born charges", "method": {"name": "HSE06 perturbation theory, with the ions held, on the structure from r²SCAN+U (U = 1.4 eV on Ti and 1 eV on V), in its magnetic order", "program": "dft", "known_error": "In our tests of HSE06 on 15 magnetic insulators, beside four in which it gave no value or didn't finish, the electronic permittivity was typically 6% from the measured one, and no crystal's mean error was much over 10%, except in two compounds of Eu, whose values were 20 and 51% too high."}, "notes": ["The indices and the reflectance, at normal incidence, hold well below the gap and above the vibrations, and the polarisability is by Clausius and Mossotti's relation. A single permittivity is a mean over directions, and the single index and the reflectance follow from the mean electronic permittivity. The principal indices are listed lowest first, and the birefringence is their spread.", "Tensors have x along a and y in the plane of a and b, and a Born tensor is that of the atom at its site's listed position, with a row for each direction of the field. An element's sites are numbered in the structure's order.", "The structure's stability wasn't tested in HSE06.", "The remaining notes are on the crystal's structure and ground state.", "In our tests on oxides, the gap in r²SCAN with a U missed measured ones by 0.5 eV on average, and was about as often too wide as too narrow.", "r²SCAN+U can choose the wrong magnetic order, or give one to a crystal that really has none."], "caution": "Some of these results are doubtful; see the notes after them.", "structure": {"cell": {"a": 9.823, "b": 9.999, "c": 6.056}, "sites": [["Ti", "16b", 0.027, 0.2547, 0], ["V", "8a", 0, 0, 0.2346], ["O", "16b", 0.1025, 0.3315, 0.2665], ["O", "16b", 0.1226, 0.3312, 0.7272]], "relaxed_in": "r²SCAN+U (U = 1.4 eV on Ti and 1 eV on V)", "starting_structure": "a calculated one from the Alexandria database"}, "values": {"electronic_permittivity": 6.26, "refractive_index": 2.5, "principal_refractive_indices": [2.456, 2.492, 2.559], "birefringence": 0.103, "reflectance_below_the_gap": 0.184, "electronic_polarisability_Å3_per_formula_unit": 11.3, "electronic_permittivity_tensor": [[6.55, 0, 0], [0, 6.21, 0], [0, 0, 6.03]], "born_charges_e": [{"site": "Ti", "mean": 3.98, "tensor": [[3.9, 0.15, 0.58], [0.13, 3.51, -0.16], [0.43, 0.13, 4.53]]}, {"site": "V", "mean": 1.37, "tensor": [[1.35, 0.09, 0], [-0.19, 1.33, 0], [0, 0, 1.43]]}, {"site": "O1", "mean": -2.5, "tensor": [[-2.43, -0.77, -0.52], [-0.73, -2.08, -0.09], [-0.27, -0.16, -2.99]]}, {"site": "O2", "mean": -2.16, "tensor": [[-2.14, -0.4, 0.55], [-0.3, -2.09, -0.05], [0.34, -0.01, -2.26]]}]}, "ground_state": {"method": "r²SCAN+U", "program": "dft", "energy_above_hull_meV_per_atom": 49, "magnetic_order": "ferrimagnetic"}, "notes_on_the_results": {"notes": ["Where the gap without exact exchange is narrow or closed, as it is here, HSE06's electronic permittivity can be far off.", "The remaining notes are on the crystal's structure and ground state.", "The lowest calculated mixture of competing phases rests on the fitted energy of V, with which that metal's compounds are usually off by 0.1 eV for each of its atoms, and seldom by over 0.3. Alloys and other metal-rich compounds of V are left out in r²SCAN+U, and one of them might lower the mixture."]}, "run_times": {"this_property": ["HSE06 single point (14 atoms, 45 k-points, spin-polarised): 3.1 min on 16 vCPUs (AMD EPYC).", "HSE06 DFPT permittivity and Born charges with their ground state (14 atoms, 45 k-points, further k-points of its own for the field's response, spin-polarised): 5.5 min on 16 vCPUs (AMD EPYC).", "Together these used 2.3 vCPU-hours."]}}